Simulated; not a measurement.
{"material": "amorphous Al₇₆Y₁₄Hf₁₀ oxynitride with 44% N", "family": "amorphous high-κ oxides", "design": {"base": "Al", "second": "Hf", "second_percent": 10, "third": "Y", "third_percent": 14, "fourth": null, "fourth_percent": 0, "nitrogen": 44}, "nominal_atomic_percent": {"Al": 33.47, "Hf": 4.4, "N": 24.62, "O": 31.34, "Y": 6.17}, "method": "One cell of this glass, which learned potentials quenched from the melt and DFT then relaxed. One cell's values scatter about the glass's. Springs kept the hot anions from pairing. So fast a quench leaves more disorder than a real glass has, and the composition may really crystallise or unmix. VASP then calculated the cells in r²SCAN+rVV10 at one k-point, without spin. A cell counts as relaxed if no force is over 0.15 eV/Å. A learned potential proposes how the ions follow a strain or a field, and directions in which it slides are pinned. That can leave one cell's modulus a fifth too high. The moduli are Voigt's averages, an upper bound. Neighbours are counted within 1.32 times the cation's usual distance to its three nearest anions, and their means are over the cations. The mean bond length averages each kind of bond's median. The formation energy is from the elements' crystals and molecules, whose runs had their own cutoff and k-meshes, with no correction. The electrons' responses are plain r²SCAN's. The spectrum is of independent electrons on a finer mesh, with the empty bands raised by HSE06's shift. Tauc's line is fitted where α is 30,000 to 200,000 per cm, and no gap is given where it ends well below the cells' lowest transitions. The index is at 633 nm, from ε∞ in a finite field, with that spectrum's dispersion.", "check_against_measurements": {"summary": "Against measurements on dense films and bulk glasses of oxides and oxynitrides, this method's mean error, and its root-mean-square error in a change, were: density 1% low and 5% (45 cases); Young's modulus 18% low and 21% (29 cases); index 1% high and 3% (34 cases); dielectric constant κ 3% low and 37% (76 cases); Tauc gap 13% low and 23% (31 cases, and 1 with no value). Over amorphous materials of all sorts, they were 1% high and 2% for 50 bond lengths, and 1% high and 13% for 53 coordination numbers. No formation energy or thermal conductivity was compared.", "properties": {"density": {"bar": "met", "least_change_taken_as_resolved": "12%"}, "Young's modulus": {"bar": "missed, with an error in a change of 21% (23% among films), against a bar of 11% and 64% for predicting no change", "least_change_taken_as_resolved": "26%"}, "refractive index": {"bar": "missed, with an error in a change of 4.1% among films, against a bar of 3.5% and 19% for predicting no change", "least_change_taken_as_resolved": "7%"}, "dielectric constant κ": {"bar": "missed, with an error in a change of 37% (45% among films), against a bar of 15% and 90% for predicting no change", "least_change_taken_as_resolved": "57%"}, "Tauc gap": {"bar": "missed, with an error in a change of 23%, against a bar of 9% and 39% for predicting no change", "least_change_taken_as_resolved": "26%"}, "mean bond length": {"bar": "missed, with an error in a change of 2.7% among films, against a bar of 2% and 22% for predicting no change", "least_change_taken_as_resolved": "4%"}, "mean coordination number": {"bar": "missed, with an error in a change of 13% (15% among films), against a bar of 10% and 69% for predicting no change", "least_change_taken_as_resolved": "17%"}}}, "atoms_in_the_cell": {"Al": 33, "Hf": 5, "N": 25, "O": 31, "Y": 6}, "density_g_per_cm3": 4.396, "youngs_modulus_gpa": 173.524, "mean_coordination": 4.5, "mean_bond_length_angstrom": 1.961, "formation_energy_ev_per_atom": -2.463, "bulk_modulus_gpa": 132.531, "shear_modulus_gpa": 67.689, "failures": [], "structure_from_the_learned_potential": {"cubic_cell_side_angstrom": 10.62, "positions_angstrom": {"Al": [[8.453, 8.156, 8.675], [9.188, 1.088, 3.812], [0.313, 6.373, 2.03], [0.211, 3.324, 7.557], [4.379, 8.879, 10.201], [5.923, 5.073, 6.15], [10.405, 8.589, 0.287], [4.731, 2.477, 5.954], [9.74, 3.765, 0.191], [9.857, 0.891, 0.674], [3.004, 7.99, 5.123], [2.857, 1.244, 4.94], [2.007, 10.61, 9.986], [7.023, 2.178, 0.581], [0.087, 5.83, 9.656], [4.555, 3.798, 1.471], [7.993, 5.436, 0.757], [3.311, 10.013, 7.452], [3.699, 3.201, 8.808], [2.798, 5.457, 3.291], [4.356, 9.548, 2.07], [8.698, 0.77, 8.57], [8.431, 9.47, 6.001], [5.904, 1.441, 3.455], [5.731, 8.874, 7.365], [10.348, 4.266, 4.297], [5.704, 1.042, 8.619], [5.069, 9.673, 4.984], [3.94, 1.275, 0.499], [1.492, 3.087, 9.887], [8.463, 5.207, 8.434], [2.07, 7.745, 8.783], [2.93, 5.823, 0.208]], "Hf": [[1.385, 2.441, 2.471], [0.34, 10.47, 6.894], [5.543, 7.121, 2.708], [6.57, 4.302, 3.435], [2.528, 4.738, 6.58]], "N": [[3.35, 10.123, 0.637], [4.493, 5.174, 2.708], [9.904, 4.174, 8.991], [1.978, 3.543, 8.119], [7.126, 5.896, 2.2], [9.845, 5.557, 0.779], [0.234, 4.403, 6.048], [4.692, 0.896, 4.822], [9.72, 10.529, 5.107], [4.146, 8.63, 3.665], [1.292, 8.625, 5.385], [3.556, 7.272, 9.75], [10.126, 1.609, 7.624], [8.239, 0.894, 10.459], [9.06, 9.671, 7.796], [6.054, 2.798, 2.118], [4.923, 9.989, 8.646], [2.74, 1.724, 9.818], [4.154, 8.745, 6.381], [4.466, 4.966, 7.269], [4.212, 4.391, 10.362], [1.856, 9.552, 8.466], [6.033, 3.45, 5.259], [5.443, 8.327, 1.023], [0.293, 2.447, 0.671]], "O": [[1.521, 4.19, 3.307], [7.548, 1.498, 4.162], [1.701, 6.462, 7.628], [5.653, 0.164, 2.229], [10.529, 8.12, 1.985], [10.44, 6.052, 3.732], [2.707, 6.203, 4.9], [5.535, 1.669, 10.298], [6.23, 6.168, 4.76], [8.868, 7.794, 5.73], [0.766, 7.464, 9.997], [3.092, 2.978, 5.398], [8.713, 8.471, 10.433], [3.354, 2.441, 1.782], [0.4, 10.264, 0.142], [2.325, 0.53, 6.438], [1.521, 4.868, 10.326], [8.061, 3.596, 0.62], [8.477, 4.365, 4.297], [9.475, 6.689, 8.327], [10.248, 2.529, 3.654], [1.845, 0.805, 3.563], [7.171, 8.457, 3.2], [4.674, 2.158, 7.71], [9.472, 0.243, 2.29], [6.748, 7.749, 8.223], [7.224, 1.42, 7.796], [7.433, 4.775, 7.119], [7.389, 5.651, 9.76], [6.637, 9.568, 5.945], [2.118, 6.308, 1.84]], "Y": [[0.149, 6.812, 6.125], [8.306, 6.772, 3.967], [7.388, 9.513, 1.338], [0.567, 9.55, 3.6], [5.33, 5.984, 9.062], [8.027, 2.817, 6.089]]}}, "structure_relaxed_by_dft": {"cubic_cell_side_angstrom": 10.61, "positions_angstrom": {"Al": [[8.447, 8.146, 8.668], [9.187, 1.08, 3.8], [0.298, 6.367, 2.019], [0.217, 3.321, 7.546], [4.374, 8.874, 10.193], [5.929, 5.05, 6.146], [10.385, 8.581, 0.289], [4.732, 2.47, 5.948], [9.724, 3.763, 0.191], [9.847, 0.889, 0.672], [2.998, 7.998, 5.124], [2.863, 1.235, 4.932], [2.001, 10.603, 9.98], [7.005, 2.181, 0.582], [0.103, 5.82, 9.63], [4.543, 3.8, 1.47], [7.984, 5.446, 0.757], [3.315, 10.002, 7.448], [3.698, 3.189, 8.805], [2.778, 5.464, 3.287], [4.36, 9.543, 2.065], [8.697, 0.767, 8.56], [8.432, 9.475, 6.0], [5.895, 1.448, 3.451], [5.731, 8.877, 7.358], [10.356, 4.264, 4.277], [5.703, 1.04, 8.613], [5.085, 9.657, 4.962], [3.925, 1.281, 0.497], [1.488, 3.09, 9.877], [8.461, 5.198, 8.424], [2.061, 7.731, 8.787], [2.928, 5.818, 0.212]], "Hf": [[1.377, 2.429, 2.472], [0.356, 10.452, 6.893], [5.522, 7.108, 2.71], [6.588, 4.291, 3.429], [2.53, 4.719, 6.567]], "N": [[3.344, 10.118, 0.642], [4.475, 5.181, 2.697], [9.902, 4.166, 8.983], [1.984, 3.536, 8.107], [7.122, 5.91, 2.204], [9.833, 5.553, 0.767], [0.235, 4.391, 6.037], [4.696, 0.892, 4.817], [9.713, 10.53, 5.106], [4.122, 8.631, 3.659], [1.286, 8.639, 5.423], [3.551, 7.265, 9.754], [10.116, 1.61, 7.609], [8.224, 0.906, 10.447], [9.071, 9.66, 7.798], [6.024, 2.796, 2.116], [4.917, 9.977, 8.645], [2.724, 1.72, 9.805], [4.164, 8.74, 6.37], [4.468, 4.952, 7.26], [4.201, 4.387, 10.346], [1.859, 9.538, 8.459], [6.04, 3.435, 5.25], [5.44, 8.324, 1.023], [0.293, 2.444, 0.671]], "O": [[1.51, 4.188, 3.293], [7.549, 1.51, 4.135], [1.682, 6.43, 7.656], [5.655, 0.163, 2.239], [10.49, 8.112, 1.988], [10.432, 6.047, 3.723], [2.669, 6.209, 4.902], [5.52, 1.683, 10.285], [6.222, 6.143, 4.755], [8.888, 7.807, 5.718], [0.757, 7.46, 9.996], [3.095, 2.975, 5.373], [8.694, 8.457, 10.422], [3.332, 2.453, 1.773], [0.389, 10.251, 0.128], [2.327, 0.536, 6.439], [1.524, 4.863, 10.318], [8.045, 3.6, 0.633], [8.488, 4.357, 4.281], [9.466, 6.683, 8.318], [10.244, 2.521, 3.657], [1.842, 0.794, 3.563], [7.143, 8.46, 3.228], [4.666, 2.144, 7.697], [9.474, 0.231, 2.284], [6.745, 7.752, 8.213], [7.222, 1.413, 7.781], [7.448, 4.759, 7.099], [7.379, 5.637, 9.745], [6.642, 9.571, 5.944], [2.104, 6.319, 1.838]], "Y": [[0.155, 6.796, 6.129], [8.294, 6.774, 3.973], [7.385, 9.493, 1.356], [0.565, 9.524, 3.61], [5.323, 5.973, 9.057], [8.054, 2.798, 6.073]]}}, "run_times": ["melt and quench on the learned potential PET-MAD-S 1.6 (with VASP's single points, to correct its pressure), 6 runs (100 to 102 atoms): 5,158 to 8,869 s each on 4 vCPUs (AMD EPYC).", "r²SCAN+rVV10 relaxation in VASP, 6 runs (100 to 102 atoms): 303 to 722 s each on 16 vCPUs (AMD EPYC).", "r²SCAN response to a field in VASP, 4 runs (100 to 102 atoms): 1,136 to 1,434 s each on 16 vCPUs (AMD EPYC).", "r²SCAN+rVV10 force constants in VASP, 4 runs (100 to 102 atoms): 553 to 801 s each on 16 vCPUs (AMD EPYC).", "r²SCAN+rVV10 elastic constants in VASP, 6 runs (100 to 102 atoms): 709 to 1,452 s each on 16 vCPUs (AMD EPYC, Intel Xeon).", "HSE06 levels in VASP, 4 runs (100 to 102 atoms): 107 to 227 s each on 16 vCPUs (AMD EPYC, Intel Xeon).", "r²SCAN optical spectrum in VASP, 4 runs (100 to 102 atoms): 586 to 625 s each on 16 vCPUs (AMD EPYC)."]}